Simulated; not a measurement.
{"formula": "CuV2F12", "space_group": "P-1", "property": "magnetic ordering temperature, exchange couplings and magnons", "method": {"name": "r²SCAN+U+rVV10 (U = 3 eV on Cu and 1 eV on V) fit to collinear orders' energies, with a classical Monte Carlo", "program": "The DFT code and UppASD 6.0.2", "known_error": "Our tests had too few crystals with such spins to give its error."}, "notes": ["These values belong to the calculated collinear order, which may well not be the real one, and another order would have others.", "The couplings are from the energies of collinear orders, with the relaxed crystal held. 14 runs were made, in cells of up to 30 atoms. The k-meshes have 30 to 36 points.", "The Curie–Weiss temperature is much rougher than an ordering temperature, and can have the wrong sign where couplings compete.", "With the same couplings, quantum spins S would have mean-field and Curie–Weiss temperatures (S + 1)/S times as large as these classical ones.", "With a U the couplings and magnons may still be too strong. Classical spins order too low, which can hide that in the temperature.", "The remaining notes are on the crystal's structure and ground state.", "In our tests on five chlorides and bromides, the gap in r²SCAN with a U was up to 1.5 eV too narrow. We have tested no fluoride, whose gap may be several eV too narrow.", "r²SCAN+U+rVV10 can choose the wrong magnetic order, or give one to a crystal that really has none."], "caution": "Some of these results are doubtful; see the notes after them.", "structure": {"cell": {"a": 4.825, "b": 5.138, "c": 8.444, "alpha": 75.36, "beta": 88.1, "gamma": 63.05}, "sites": [["Cu", "1a", 0, 0, 0], ["V", "2i", 0.2289, 0.5116, 0.732], ["F", "2i", 0.17, 0.2671, 0.2795], ["F", "2i", 0.1937, 0.2556, 0.9313], ["F", "2i", 0.2062, 0.2697, 0.6315], ["F", "2i", 0.2592, 0.7376, 0.8694], ["F", "2i", 0.2858, 0.7404, 0.5624], ["F", "2i", 0.3593, 0.715, 0.2118]], "relaxed_in": "r²SCAN+U+rVV10 (U = 3 eV on Cu and 1 eV on V)", "starting_structure": "a guess, made by putting other elements into another crystal's structure, and relaxing or resizing it with learned potentials"}, "values": {"curie_temperature_K": null}, "ground_state": {"method": "r²SCAN+U+rVV10", "program": "dft", "energy_above_hull_meV_per_atom": 0, "magnetic_order": "ferromagnetic", "kind_of_order_is_decided_in_this_method": false}, "notes_on_the_results": {"notes": ["Without a U, this fit gave KCuF₃ five times its measured temperature, so with spins on Cu none of the figures below is given as a value.", "They are fitted to E = −Σ J e·e over pairs of unit vectors, so a positive J favours parallel spins. There are 6 couplings, out to 8.9 Å, which take in those of longer bonds. Of the couplings, 3 are too small to tell from none, and taken as none. The fit has no separate term for 2 bonds within that reach. The fit misses the energies by 0.00 meV per spin, where those energies span 0.28 meV per spin. The spins are Cu 1.0 μB, by the orders' net moments.", "The chief couplings in meV, each with the first atom's number of such neighbours: Cu–Cu +0.02 (2 at 4.82 Å), +0.12 (2 at 5.14 Å), 0.00 (2 at 5.22 Å).", "All of one atom's couplings add up to: Cu +0.29 meV.", "In the model this order is stable against every small turn, so no spiral, canting or other order lies lower.", "In a classical Monte Carlo (UppASD) it orders at 0.39 K, against 1.1 K in mean field. In one direction its order has next to no stiffness, since its layers or chains are hardly coupled or since couplings cancel, and a lone layer or chain of such spins never quite orders. So the Monte Carlo's figure is only an estimate: the temperature at which the order spreads across the finite sample that was simulated, or across one of its layers. Whether and where the real crystal orders would depend on its anisotropy and on quantum fluctuations, which are left out. The Curie–Weiss temperature is +1.1 K.", "Magnons, by UppASD's linear spin-wave theory without anisotropy: their band is 1.1 meV wide, and some spins twist almost freely, at least in one direction, so no stiffness is given for the long waves.", "The remaining notes are on the crystal's structure and ground state.", "The magnetic order is undecided, since the lowest states are too close to rank with confidence."]}, "run_times": {"this_property": ["r²SCAN+U+rVV10 single point, 14 runs (30 atoms, spin-polarised): from 17 s to 25 s (both of those: 36 k-points) on 16 vCPUs (AMD EPYC), summing to 4.5 min.", "UppASD, classical Heisenberg Monte Carlo temperature scan with the model's ground state and spin waves (1 spin and 3 couplings per cell, supercells of some thousands of spins): 23 s on 16 vCPUs (AMD EPYC).", "Together these used 79 vCPU-minutes."]}}